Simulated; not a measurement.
{"formula": "Tb3Au3Ga8", "space_group": "Immm", "property": "electron–phonon coupling and superconductivity", "method": {"name": "An attempt at harmonic phonons and their coupling to the electrons by linear response in r²SCAN, without spin–orbit coupling, and then at the isotropic Eliashberg equations, with an assumed μ* of 0.13, the conventional value (arXiv:cond-mat/9604124), which we take at the phonons' root mean square energy", "program": "our DFT code"}, "notes": ["Our DFT code relaxed the crystal again in r²SCAN, where its volume is the same. Linear response gave its harmonic phonons and their coupling to the electrons, on a mesh that stands for a supercell 13 Å wide. The electrons' smearing of 0.4 eV, with which the phonons were calculated, can hide a weak charge-density wave. For the sums over the Fermi surface, the phonons and their coupling were interpolated onto a much denser mesh.", "The 4f moments of Tb, which would break the pairs and could remove any transition, are left out. Spin–orbit coupling is left out, which may matter with Au.", "The remaining notes are on the crystal's structure and ground state.", "Tb is calculated as trivalent, with its 4f electrons held in the core, so their moment and levels are left out. Its PAW file is pslibrary's, regenerated with an added f projector that was set by agreement with VASP.", "The ground state's values with spin–orbit coupling are our DFT code's without it, plus the changes that VASP finds in r²SCAN, since our DFT code can't add it with our PAW files that hold 4f electrons in the core."], "caution": "Some of these results are doubtful; see the notes after them.", "structure": {"cell": {"a": 4.299, "b": 9.574, "c": 12.704}, "sites": [["Tb", "2a", 0, 0, 0], ["Tb", "4i", 0, 0, 0.3076], ["Au", "2d", 0.5, 0, 0.5], ["Au", "4h", 0, 0.2093, 0.5], ["Ga", "8l", 0, 0.2797, 0.1409], ["Ga", "8l", 0, 0.3711, 0.3372]], "relaxed_in": "r²SCAN", "starting_structure": "a calculated one from the Materials Project"}, "values": {"electron_phonon_coupling_lambda": null, "superconducting_temperature_without_4f_moments_K": null}, "ground_state": {"method": "r²SCAN", "program": "our DFT code", "energy_above_hull_meV_per_atom": 39, "magnetic_order_without_4f_moments": "none"}, "notes_on_the_results": {"notes": ["No value is given. Its Fermi surface has features that are too fine for the mesh. No larger mesh was tried, by our limits on a calculation's memory and time.", "The run's numbers follow all the same. They may be far off.", "Coupling: λ = 0.28, with 0.19 states per eV per atom at r²SCAN's Fermi level. The density of states is averaged over much less than 0.1 eV, and a mean over that range differs from it. The phonons that couple have a logarithmic mean of 9.4 meV and a root mean square of 13.3 meV, so λ⟨ω²⟩ = 50 meV². That product goes inversely as the mass of the atoms that move, so it weighs light atoms most, and compares the strength of scattering only between crystals of like masses. The highest phonon is 31.3 meV.", "Phonons under 9.8 meV give half of λ. By wavevector, the 39% of the zone that couples most strongly gives half. The three lowest of the 42 branches give 23%. By the atoms that move, Tb gives 0.06, Au gives 0.10 and Ga gives 0.12.", "Transition: the isotropic Eliashberg equations give none down to 0.1 K with an assumed repulsion of μ* = 0.13, or even 0.10.", "The coupling makes the electrons 1 + λ = 1.28 times as heavy, and with that their heat capacity over the temperature is γ = 8.23 mJ/(mol K²) per formula unit. The bands alone give a plasma energy of E = 2.9 eV and a Fermi speed of v = 0.55 × 10⁶ m/s, in the mean over directions. With no isotropic transition, no gap, penetration depth or coherence length is given.", "With an eighth of the points on the mesh for the Fermi surface, λ comes out 1% lower. The density of states on the mesh for the Fermi surface is 11% below the converged one, so λ is probably about as much too low. The figure that is given for the states at the Fermi level is the converged one, and not the mesh's. The phonons' own mesh wasn't refined. The phonons were calculated directly at none of the wavevectors that would double the primitive cell, so an instability there could be missed."], "on_the_method": {"known_error": "In our tests on 39 superconductors it gave 0.3 to 5.5 times the measured transition temperature, and typically 1.3 times, on 20 its λ was typically 1.5 times the value inferred from experiment, and a few metals that hardly superconduct, or don't, got transitions of up to 12 K, but no crystal in those tests has 4f moments. Those runs had passed the checks that this one failed."}}, "run_times": {"this_property": ["Our DFT code, r²SCAN single point (14 atoms, 40 k-points): 18 s on 4 vCPUs (Intel Xeon).", "Our DFT code, r²SCAN single point (14 atoms, 400 k-points): 14 s on 16 vCPUs (Intel Xeon).", "Our DFT code, r²SCAN relaxation (14 atoms, 135 k-points, 4 steps): 24 s on 16 vCPUs (Intel Xeon).", "Our DFT code, r²SCAN DFPT electron–phonon coupling with its ground state, Boltzmann resistivity and Eliashberg equations (14 atoms, 243 k-points, 9-point q-mesh, 4,608-point fine k- and q-mesh): 64 min on 60 vCPUs (Intel Xeon).", "Together these used 64 vCPU-hours."]}}